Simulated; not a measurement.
{"formula": "Ba3MgIn", "space_group": "Cmcm", "property": "plasma frequency and Fermi velocity", "method": {"name": "r²SCAN", "program": "The DFT code and BoltzTraP2 26.3.1", "known_error": "In our tests on 28 metals, its plasma frequencies missed the measured ones by 13% in the median and were mostly too high, most of all in the magnets Fe and FeSn, at 1.7 and 2.6 times the measured."}, "notes": ["BoltzTraP2 interpolated the bands from 572 irreducible k-points. The sums over the Fermi surface are at 300 K, without spin–orbit coupling. The plasma frequency is Drude's, unscreened. All electrons are taken to have one mean free path λ, which isn't calculated. Correlations that make electrons heavier are left out."], "structure": {"cell": {"a": 6.123, "b": 24.009, "c": 6.12}, "sites": [["Ba", "4c", 0, 0.076, 0.25], ["Ba", "4c", 0, 0.2495, 0.25], ["Ba", "4c", 0, 0.4228, 0.25], ["Mg", "4c", 0, 0.6619, 0.25], ["In", "4c", 0, 0.8402, 0.25]], "relaxed_in": "r²SCAN", "starting_structure": "a calculated one from the Alexandria database"}, "values": {"plasma_frequency_eV": 2.34, "rms_fermi_velocity_1e5_m_per_s": 3.86, "resistivity_times_mean_free_path_1e-16_ohm_m2": 37.2, "lowest_plasma_frequency_eV": 1.16, "highest_plasma_frequency_eV": 2.78, "resistivity_times_mean_free_path_along_best_axis_1e-16_ohm_m2": 26.0, "resistivity_times_mean_free_path_along_worst_axis_1e-16_ohm_m2": 147}, "ground_state": {"method": "r²SCAN", "program": "dft", "energy_above_hull_meV_per_atom": 38, "magnetic_order": "none"}, "notes_on_the_results": {"notes": ["The plasma frequency is 2.78 eV along a, 2.70 along c and 1.16 along b, with a root mean square of 2.34. On their own k-mesh, these sums have 0.63 states per eV and atom at the Fermi level.", "The resistivity times λ is 26.0 × 10⁻¹⁶ Ω m² along a, 28.2 along c and 147 along b, with a harmonic mean of 37.2."]}, "run_times": {"this_property": ["r²SCAN single point with band energies, 7 runs (10 atoms, 100 k-points): from 11 s (bands at 42 k-points) to 40 s (bands at 572 k-points) on 16 vCPUs (AMD EPYC), summing to 2.9 min.", "BoltzTraP2, band interpolation and Boltzmann transport, 4 runs (10 atoms): from 2 s (9 bands, 42 irreducible k-points) to 4 s (10 bands, 572 irreducible k-points) on 4 vCPUs (AMD EPYC), summing to 11 s.", "Together these used 47 vCPU-minutes."]}}